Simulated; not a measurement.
{"formula": "C10H9BrRu", "space_group": "P2_1/m", "property": "effective masses", "method": {"name": "r²SCAN+rVV10 without spin–orbit coupling or phonons, as the bare bands' conductivity masses, averaged over each edge's carriers at 300 K", "program": "The DFT code and BoltzTraP2 26.3.1"}, "notes": ["A carrier's mass is the harmonic mean over directions.", "The distance to the next band is the least at one k-point, among the states within 0.1 eV of the edge.", "Coordinates of k are in the reciprocal axes of the conventional cell.", "The remaining notes are on the crystal's structure and ground state.", "In a crystal of molecules, the gap in r²SCAN+rVV10 was typically 35 to 45% narrower than by G₀W₀ in our tests."], "caution": "Some of these results are doubtful; see the notes after them.", "values": {"electron_mass_mₑ": 2.2, "electron_masses_by_direction_mₑ": {"along c": 0.91, "along b": 4.2, "normal to the bc plane": 18}, "electron_density_of_states_mass_mₑ": 8.0, "effective_density_of_conduction_states_at_300_K_per_cm3": 5.7e+20, "conduction_bottom_at": "near k = (0.5, 0.42, −0.5)", "distance_to_the_next_conduction_band_eV": 0.0, "hole_mass_mₑ": 18, "hole_masses_by_direction_mₑ": {"along b": 11, "at 15° from a": 19, "at 15° from the normal to the ab plane": 36}, "hole_density_of_states_mass_mₑ": 19, "effective_density_of_valence_states_at_300_K_per_cm3": 2.1e+21, "valence_top_at": "zone-boundary point k = (0, 0, 0.5)", "distance_to_the_next_valence_band_eV": 0.0}, "structure": {"cell": {"a": 6.997, "b": 8.861, "c": 7.26, "beta": 108.83}, "sites": [["Ru", "2e", 0.2311, 0.25, 0.4922], ["C", "2e", 0.3544, 0.25, 0.8036], ["C", "2e", 0.471, 0.25, 0.3623], ["C", "4f", 0.0307, 0.1693, 0.6491], ["C", "4f", 0.1485, 0.1694, 0.1912], ["C", "4f", 0.2321, 0.1183, 0.7456], ["C", "4f", 0.348, 0.1195, 0.297], ["H", "2e", 0.6296, 0.25, 0.4462], ["H", "4f", 0.021, 0.0972, 0.1223], ["H", "4f", 0.0977, 0.596, 0.412], ["H", "4f", 0.283, 0.003, 0.7746], ["H", "4f", 0.3977, 0.0037, 0.3219], ["Br", "2e", 0.6323, 0.25, 0.9511]], "relaxed_in": "r²SCAN+rVV10", "starting_structure": "a measured one from the Crystallography Open Database"}, "ground_state": {"method": "r²SCAN+rVV10", "program": "dft", "energy_above_hull_meV_per_atom": 219, "magnetic_order": "none"}, "notes_on_the_results": {"notes": ["HSE06 puts the conduction bottom near k = (0.3, 0, 0.01), so the electrons' masses may differ from these.", "HSE06 puts the valence top at zone-boundary point k = (0.5, 0, 0), so the holes' masses may differ from these."], "on_the_method": {"known_error": "We have no test on crystals of molecules or on bands as narrow as its holes', whose masses depend strongly on the functional, and whose real carriers often hop as small polarons."}}, "run_times": {"this_property": ["r²SCAN+rVV10 single point with band energies, 6 runs (42 atoms, 24 k-points): from 7 s (bands at 2 k-points) to 45 s (bands at 268 k-points) on 16 vCPUs, summing to 2.8 min.", "BoltzTraP2, band interpolation and Boltzmann transport (42 atoms, 12 bands, 565 irreducible k-points): 10 s on 4 vCPUs (AMD EPYC).", "Together these used 45 vCPU-minutes."]}}